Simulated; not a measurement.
{"formula": "Ni2VSe4", "space_group": "P-42m", "property": "Bader charges", "method": {"name": "r²SCAN+rVV10, with Bader's analysis of the density", "program": "our DFT code", "known_error": "In our tests on over 100 crystals, our DFT code's and VASP's mean charges of an element differed by 0.01 e in the median, and by about 0.3 e at most, in perchlorates, where our DFT code's match a calculation with all the electrons."}, "notes": ["A Bader charge is not an oxidation state: in a salt it's usually smaller, and in an alloy it also counts how the atoms share the space.", "Our own script averages the atoms' charges, and gives any maximum of the density on a bond between two like atoms of a non-metal or metalloid to those atoms.", "Electrons between the atoms, as in an electride, count as an atom's unless the density has a maximum there.", "The remaining notes are on the crystal's structure and ground state.", "r²SCAN+rVV10 can give a metal moments that are too large, or that the real one lacks, and can choose the wrong order."], "caution": "The crystal's structure or ground state is in some doubt; see the notes after the results.", "values": {"mean_charges_e": {"Ni": 0.41, "V": 1.35, "Se": -0.54}, "mean_basin_volumes_Å3": {"Ni": 13.7, "V": 10.2, "Se": 29.7}}, "structure": {"cell": {"a": 5.427, "c": 5.314}, "sites": [["Ni", "2e", 0.5, 0, 0], ["V", "1a", 0, 0, 0], ["Se", "4n", 0.2458, 0.2458, 0.2496]], "relaxed_in": "r²SCAN+rVV10", "starting_structure": "a calculated one from the Alexandria database"}, "ground_state": {"method": "r²SCAN+rVV10", "program": "our DFT code", "energy_above_hull_meV_per_atom": 105, "magnetic_order": "antiferromagnetic"}, "notes_on_the_results": {"notes": ["The remaining notes are on the crystal's structure and ground state.", "The ground state's bands, in r²SCAN+rVV10, touch or overlap only slightly, and that functional can close a real gap."]}, "run_times": {"this_property": ["Our DFT code, r²SCAN+rVV10 single point with Bader charges (14 atoms, 294 k-points, spin-polarised): 44 s on 16 vCPUs (AMD EPYC)."]}}